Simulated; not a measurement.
{"formula": "Ti3V3Sb2", "space_group": "R32", "property": "plasma frequency and Fermi velocity", "method": {"name": "r²SCAN", "program": "The DFT code and BoltzTraP2 26.3.1", "known_error": "In our tests on 28 metals, its plasma frequencies missed the measured ones by 13% in the median and were mostly too high, most of all in the magnets Fe and FeSn, at 1.7 and 2.6 times the measured."}, "notes": ["BoltzTraP2 interpolated the bands from 604 irreducible k-points. The sums over the Fermi surface are at 300 K, without spin–orbit coupling, averaged over magnetic domains. The plasma frequency is Drude's, unscreened. All electrons are taken to have one mean free path λ, which isn't calculated. Correlations that make electrons heavier are left out.", "These are the figures of the magnetic order that is given, and can change much with that order.", "The remaining notes are on the crystal's structure and ground state.", "r²SCAN can give a metal moments that are too large, or that the real one lacks, and can choose the wrong order."], "caution": "The crystal's structure or ground state is in some doubt; see the notes after the results.", "values": {"plasma_frequency_eV": 1.76, "rms_fermi_velocity_1e5_m_per_s": 1.36, "resistivity_times_mean_free_path_1e-16_ohm_m2": 24.2, "lowest_plasma_frequency_eV": 1.72, "highest_plasma_frequency_eV": 1.84, "resistivity_times_mean_free_path_along_best_axis_1e-16_ohm_m2": 22.1, "resistivity_times_mean_free_path_along_worst_axis_1e-16_ohm_m2": 25.4}, "structure": {"cell": {"a": 7.208, "c": 8.737}, "sites": [["Ti", "9d", 0.7497, 0, 0], ["V", "9e", 0.2531, 0, 0.5], ["Sb", "6c", 0, 0, 0.2519]], "relaxed_in": "r²SCAN", "starting_structure": "a calculated one from the Open Quantum Materials Database"}, "ground_state": {"method": "r²SCAN", "program": "dft", "energy_above_hull_meV_per_atom": 53, "magnetic_order": "antiferromagnetic"}, "notes_on_the_results": {"notes": ["The plasma frequency is 1.72 eV in the ab plane and 1.84 along c, with a root mean square of 1.76. On their own k-mesh, these sums have 1.05 states per eV and atom at the Fermi level.", "The resistivity times λ is 25.4 × 10⁻¹⁶ Ω m² in the ab plane and 22.1 along c, with a harmonic mean of 24.2.", "The remaining notes are on the crystal's structure and ground state.", "In its magnetic order, a distortion strains the crystal by up to 0.2%, which is averaged out in the structure that is given."]}, "run_times": {"this_property": ["r²SCAN single point with band energies, 6 runs (16 atoms, 432 k-points, spin-polarised): from 87 s (bands at 86 k-points) to 3.1 min (bands at 302 k-points) on 16 vCPUs (AMD EPYC), summing to 14 min.", "BoltzTraP2, band interpolation and Boltzmann transport, 3 runs (16 atoms): from 8 s (26 bands, 86 irreducible k-points) to 9 s (28 bands, 604 irreducible k-points) on 4 vCPUs (AMD EPYC), summing to 26 s.", "Together these used 3.8 vCPU-hours."]}}